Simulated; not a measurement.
{"material": "amorphous SiO₂/largely crystalline HfO₂ with an oxide layer of 75% Ba and 25% Gd", "family": "dipole layers between amorphous silica and largely crystalline hafnia", "design": {"dopant": "Gd", "codopant": "Ba", "share": 75}, "added_cations_1e14_per_cm2": {"Ba": 5.44, "Gd": 1.81}, "method": "Learned potentials made this structure. NEP89 quenched the two films, and PET-MAD relaxed them, and then, with every mass set to 25 u, melted the middle of the stack at 5000 K, held it at 3200 K for 4.5 ps, cooled it to 1400 K in 9 ps and then to 100 K, and relaxed it. r²SCAN in VASP at 420 eV (PAW, Γ point, dipole correction) then relaxed it for up to 12 steps, towards 0.12 eV/Å. Atoms tagged 0 stayed where the potentials put them, and those tagged 2 moved as one body. A threshold shift is the vacuum step of a blank, which is the same stack with a layer of HfO₂, less this stack's. The learned potential is poor for open 4f shells, so it melted Y in place of Gd, and only the DFT relaxation tells the two apart. There Gd is trivalent, with its 4f electrons held in the core, so their levels are left out of the gap. Our DFT code has no PAW file of Eu, Gd or Yb with 4f in the core, so VASP calculated these cells. The undoped ones are our DFT code's.", "check_against_measurements": "This method missed its check: for six elements, differences between mean shifts were 0.32 V off, where 0.25 was allowed and predicting no change gives 0.44. That supports a large change's direction, and not its size. The other quantities are unchecked. No measured shift was compared for Ba. Measured with Gd alone, in other stacks: about −0.35 V from a cap of unknown dose, though +0.11 V without the gate's silicon overlayer (Caraveo-Frescas et al., Applied Physics Letters, 2012).", "limits": "There is no silicon channel, gate metal or fixed charge, and the layer was put at the interface by hand. The potentials have no explicit long-range electrostatics. PET-MAD's energies favour large dipoles more than r²SCAN's do, so it probably exaggerates differences between layers. The slab's free faces can set its gap. The melt's height is fixed by an assumed volume for each oxide, which the added thickness mostly repeats.", "note": "This is one small glass. Its step scatters from glass to glass by 0.6 to 1.2 V, depending on the layer, so only the mean of many is a prediction. A state's shares are of its weight inside VASP's PAW spheres, and another division would give other shares.", "zero_of_the_shifts": "The blank only adds HfO₂ to HfO₂, which should shift nothing, yet its vacuum step lies 0.26 ± 0.05 V from that of the stack with no layer, for an unknown cause. So the zero of these shifts is unsure by about that much, and those from the blank were mostly more negative than the measured ones.", "threshold_shift_of_all_cells_V": {"mean": -1.005, "standard_error": 0.079, "cells": 126, "mean_from_the_stack_with_no_layer": -0.74}, "r2SCAN": {"vacuum_step_hafnia_less_silica_eV": 0.933, "slab_gap_eV": 3.545, "highest_filled_state_shares": {"O": 0.92, "Si": 0.0, "Hf": 0.08, "Ba": 0.0, "Gd": 0.0}, "lowest_empty_state_shares": {"O": 0.55, "Si": 0.37, "Hf": 0.0, "Ba": 0.04, "Gd": 0.03}, "threshold_shift_V": -1.387, "largest_force_left_eV_per_angstrom": 0.18, "dopants": {"Ba": {"effective_coordination_number": 5.57, "oxygen_bond_angstrom": 2.696, "share_of_its_oxygens_on_Si": 0.63, "share_of_its_oxygens_on_Hf": 0.53}, "Gd": {"effective_coordination_number": 5.03, "oxygen_bond_angstrom": 2.293, "share_of_its_oxygens_on_Si": 0.5, "share_of_its_oxygens_on_Hf": 0.6}}, "Si_O_Si_bridges": 41, "oxygens_on_one_Si": 15, "O_O_bonds": 0}, "structure_from_the_learned_potentials": {"cell_angstrom": [10.5, 10.5, 30.0], "elements": "O O Si Si Si O O O Si O O Si O O Si O Si O Si Si O O O O O Si O Si O O O O Si O Si Si O O Si O O O O Si O O O O O O Si O O Si O O O O O O Si O Si O Si Si O O O Si Si O O O O O O O Hf O O Hf O Hf O Hf Hf O Hf O Hf Hf O O Hf O O O Hf O O O O O O Hf O O Hf O O Hf O O Hf O Hf O Hf O Hf Hf Hf O Hf O Hf O O O Hf O O O O O O O O O Hf O O Hf O Ba Ba O O Ba O Ba O Ba O Gd Gd O O Ba O", "tags": "11100011100110011011101000011110000000100010011110101111001111101011100022111121112122111221121122212221122111211111211112212211121212112211111211111111111111111", "positions_angstrom": [[5.591, 8.91, 10.811], [9.439, 0.661, 10.974], [0.631, 5.866, 11.238], [5.177, 0.056, 7.072], [10.236, 8.836, 7.458], [8.065, 0.122, 8.771], [2.17, 1.821, 15.822], [4.773, 7.344, 12.884], [1.062, 7.775, 13.668], [1.141, 4.42, 7.851], [4.697, 5.555, 5.891], [0.679, 1.294, 16.036], [1.439, 1.614, 10.804], [2.021, 5.082, 5.486], [1.091, 3.98, 6.285], [1.279, 6.582, 12.51], [5.496, 7.421, 11.497], [6.965, 6.523, 7.034], [9.092, 10.014, 9.919], [4.815, 4.936, 9.693], [1.139, 6.285, 9.746], [5.476, 10.496, 8.635], [7.981, 6.821, 9.379], [4.266, 1.364, 6.673], [8.49, 2.088, 7.042], [3.159, 6.142, 6.017], [2.283, 10.496, 5.701], [5.028, 10.3, 10.194], [8.074, 3.146, 17.677], [0.808, 4.238, 11.296], [3.211, 4.74, 9.543], [9.384, 10.019, 6.662], [2.674, 8.983, 6.215], [4.204, 9.258, 6.792], [2.622, 1.268, 6.685], [8.585, 3.684, 6.698], [8.774, 4.814, 7.879], [2.877, 6.382, 7.604], [2.662, 1.144, 9.788], [6.706, 0.15, 6.465], [2.934, 7.616, 5.333], [1.292, 8.655, 7.046], [7.38, 8.032, 15.616], [8.154, 0.487, 7.193], [1.854, 2.555, 6.106], [8.648, 8.805, 10.952], [3.786, 2.249, 10.034], [9.966, 8.025, 14.04], [5.45, 3.872, 10.755], [9.471, 7.399, 7.265], [4.679, 2.544, 11.519], [7.084, 4.106, 6.107], [7.09, 6.932, 11.819], [1.575, 2.896, 11.816], [5.592, 1.056, 11.1], [5.045, 6.421, 10.284], [10.009, 3.853, 5.852], [5.543, 4.683, 8.255], [7.904, 5.924, 17.217], [9.52, 6.205, 11.373], [8.356, 7.229, 10.865], [1.881, 7.315, 14.998], [6.901, 7.185, 16.961], [2.164, 1.002, 8.245], [10.191, 3.409, 14.238], [2.068, 5.464, 8.667], [0.681, 2.492, 13.155], [3.376, 10.248, 10.249], [5.481, 2.655, 12.975], [8.352, 6.4, 7.897], [6.032, 5.204, 6.781], [10.206, 9.215, 9.038], [9.348, 3.222, 23.022], [1.842, 10.082, 22.404], [9.634, 1.595, 20.833], [10.002, 2.296, 15.404], [8.02, 6.646, 19.759], [2.68, 4.92, 16.995], [3.285, 8.482, 22.852], [5.353, 6.761, 16.686], [4.632, 3.852, 19.407], [9.269, 8.084, 18.992], [9.927, 8.566, 24.667], [5.569, 3.507, 21.434], [1.873, 1.487, 24.328], [3.054, 1.446, 22.666], [3.605, 8.671, 19.041], [4.873, 5.436, 21.837], [6.281, 10.268, 18.124], [4.102, 3.264, 22.818], [8.66, 1.303, 22.818], [0.58, 10.318, 20.656], [10.416, 6.201, 18.797], [6.784, 4.638, 23.563], [5.915, 0.041, 21.744], [1.981, 4.788, 20.565], [9.739, 6.916, 22.781], [7.186, 7.629, 24.594], [5.91, 6.502, 23.642], [5.472, 1.413, 17.246], [9.853, 10.057, 22.527], [1.478, 3.438, 22.529], [1.954, 8.534, 24.482], [6.876, 1.971, 22.135], [4.498, 9.478, 17.435], [0.6, 6.808, 24.242], [1.696, 6.698, 22.544], [1.741, 1.62, 20.875], [6.375, 7.553, 20.592], [2.427, 7.08, 18.46], [1.866, 4.913, 24.552], [9.021, 9.363, 15.685], [7.117, 4.009, 20.004], [8.488, 10.447, 14.052], [9.101, 1.53, 18.648], [7.15, 8.338, 18.151], [8.693, 5.126, 22.783], [0.22, 4.796, 14.846], [0.446, 3.32, 20.8], [5.381, 4.119, 16.906], [1.46, 6.692, 20.296], [2.997, 5.058, 22.843], [0.485, 3.27, 24.223], [2.999, 7.974, 20.929], [8.356, 8.425, 23.188], [9.869, 1.305, 24.51], [4.294, 5.447, 18.01], [9.558, 4.796, 20.984], [5.317, 9.552, 19.951], [7.353, 10.219, 23.186], [6.192, 2.96, 18.337], [9.889, 5.096, 24.563], [0.17, 8.239, 20.486], [5.37, 8.274, 22.405], [7.372, 6.709, 22.196], [4.932, 6.936, 19.294], [3.915, 6.649, 23.904], [4.281, 10.406, 23.09], [7.086, 1.2, 19.313], [0.347, 10.383, 15.29], [8.698, 4.866, 18.98], [8.066, 0.174, 16.97], [4.631, 1.571, 21.057], [0.661, 10.155, 24.116], [10.228, 3.358, 18.925], [4.115, 8.627, 14.898], [2.885, 1.818, 18.446], [3.123, 3.081, 12.248], [0.316, 1.192, 17.597], [7.858, 2.723, 11.164], [9.566, 10.101, 19.244], [8.221, 6.061, 14.144], [7.599, 9.074, 21.019], [7.14, 1.914, 15.008], [9.944, 8.132, 17.072], [10.37, 10.498, 12.998], [0.98, 6.272, 16.744], [2.118, 9.971, 19.339], [8.761, 3.55, 13.483], [3.555, 3.742, 14.848], [1.575, 9.161, 13.026]]}, "structure_after_r2SCAN": {"cell_angstrom": [10.5, 10.5, 30.0], "elements": "O O Si Si Si O O O Si O O Si O O Si O Si O Si Si O O O O O Si O Si O O O O Si O Si Si O O Si O O O O Si O O O O O O Si O O Si O O O O O O Si O Si O Si Si O O O Si Si O O O O O O O Hf O O Hf O Hf O Hf Hf O Hf O Hf Hf O O Hf O O O Hf O O O O O O Hf O O Hf O O Hf O O Hf O Hf O Hf O Hf Hf Hf O Hf O Hf O O O Hf O O O O O O O O O Hf O O Hf O Ba Ba O O Ba O Ba O Ba O Gd Gd O O Ba O", "tags": "11100011100110011011101000011110000000100010011110101111001111101011100022111121112122111221121122212221122111211111211112212211121212112211111211111111111111111", "positions_angstrom": [[5.623, 8.899, 10.785], [9.423, 0.673, 10.939], [0.57, 5.766, 11.183], [5.177, 0.056, 7.072], [10.236, 8.836, 7.458], [8.065, 0.122, 8.771], [2.075, 1.397, 15.696], [4.679, 7.289, 12.79], [0.925, 7.59, 13.629], [1.141, 4.42, 7.851], [4.697, 5.555, 5.891], [0.56, 0.964, 15.954], [1.441, 1.558, 10.752], [2.021, 5.082, 5.486], [1.091, 3.98, 6.285], [1.215, 6.413, 12.48], [5.475, 7.406, 11.458], [6.965, 6.523, 7.034], [9.09, 10.004, 9.917], [4.806, 4.94, 9.687], [1.11, 6.262, 9.721], [5.476, 10.496, 8.635], [7.972, 6.87, 9.359], [4.266, 1.364, 6.673], [8.49, 2.088, 7.042], [3.159, 6.142, 6.017], [2.283, 10.496, 5.701], [5.032, 10.278, 10.194], [7.883, 2.845, 17.488], [0.748, 4.14, 11.177], [3.205, 4.73, 9.533], [9.384, 10.019, 6.662], [2.674, 8.983, 6.215], [4.204, 9.258, 6.792], [2.622, 1.268, 6.685], [8.585, 3.684, 6.698], [8.774, 4.814, 7.879], [2.877, 6.382, 7.604], [2.677, 1.109, 9.777], [6.706, 0.15, 6.465], [2.934, 7.616, 5.333], [1.292, 8.655, 7.046], [7.175, 7.774, 15.453], [8.154, 0.487, 7.193], [1.854, 2.555, 6.106], [8.696, 8.788, 10.969], [3.808, 2.215, 9.982], [9.81, 7.793, 13.922], [5.43, 3.874, 10.743], [9.471, 7.399, 7.265], [4.656, 2.542, 11.494], [7.084, 4.106, 6.107], [7.061, 6.918, 11.794], [1.547, 2.84, 11.755], [5.572, 1.04, 11.096], [5.055, 6.438, 10.205], [10.009, 3.853, 5.852], [5.543, 4.683, 8.255], [7.694, 5.638, 17.003], [9.463, 6.112, 11.298], [8.344, 7.215, 10.871], [1.727, 7.132, 14.958], [6.682, 6.909, 16.786], [2.164, 1.002, 8.245], [10.128, 3.193, 14.159], [2.068, 5.464, 8.667], [0.711, 2.427, 13.102], [3.382, 10.207, 10.225], [5.436, 2.632, 12.952], [8.352, 6.4, 7.897], [6.032, 5.204, 6.781], [10.206, 9.215, 9.038], [9.156, 2.918, 22.801], [1.65, 9.779, 22.182], [9.451, 1.318, 20.629], [9.946, 1.992, 15.232], [7.783, 6.328, 19.548], [2.523, 4.589, 16.862], [3.093, 8.179, 22.631], [5.134, 6.486, 16.512], [4.47, 3.556, 19.243], [9.04, 7.813, 18.894], [9.735, 8.263, 24.446], [5.401, 3.22, 21.275], [1.681, 1.184, 24.107], [2.862, 1.143, 22.444], [3.423, 8.364, 18.872], [4.694, 5.139, 21.635], [6.102, 9.985, 17.963], [3.91, 2.961, 22.597], [8.468, 1.0, 22.596], [0.398, 10.027, 20.457], [10.197, 5.94, 18.678], [6.592, 4.335, 23.342], [5.71, -0.25, 21.559], [1.785, 4.51, 20.362], [9.547, 6.613, 22.56], [6.994, 7.326, 24.372], [5.718, 6.199, 23.42], [5.342, 1.137, 17.042], [9.661, 9.754, 22.306], [1.286, 3.135, 22.308], [1.762, 8.231, 24.261], [6.682, 1.667, 21.943], [4.313, 9.23, 17.3], [0.408, 6.505, 24.021], [1.504, 6.394, 22.322], [1.543, 1.327, 20.667], [6.175, 7.256, 20.41], [2.252, 6.778, 18.304], [1.674, 4.61, 24.33], [8.818, 9.073, 15.576], [6.958, 3.699, 19.826], [8.312, 10.209, 13.958], [8.915, 1.243, 18.512], [6.93, 8.055, 17.975], [8.501, 4.822, 22.562], [0.054, 4.584, 14.823], [0.268, 3.046, 20.584], [5.232, 3.853, 16.769], [1.254, 6.41, 20.127], [2.805, 4.755, 22.622], [0.293, 2.967, 24.002], [2.814, 7.674, 20.729], [8.164, 8.122, 22.967], [9.677, 1.002, 24.289], [4.116, 5.153, 17.866], [9.383, 4.508, 20.786], [5.139, 9.253, 19.775], [7.161, 9.916, 22.965], [6.018, 2.67, 18.181], [9.697, 4.793, 24.342], [-0.007, 7.972, 20.315], [5.178, 7.97, 22.184], [7.183, 6.408, 21.989], [4.743, 6.642, 19.117], [3.723, 6.346, 23.682], [4.089, 10.103, 22.869], [6.89, 0.912, 19.146], [0.152, 10.056, 15.256], [8.505, 4.585, 18.79], [7.892, -0.106, 16.831], [4.443, 1.262, 20.857], [0.469, 9.852, 23.895], [10.018, 3.094, 18.731], [3.897, 8.506, 14.805], [2.763, 1.477, 18.33], [3.098, 3.057, 12.158], [0.169, 0.953, 17.505], [7.831, 2.673, 11.072], [9.379, 9.825, 19.066], [8.076, 5.783, 14.092], [7.471, 8.728, 20.771], [7.071, 1.734, 14.951], [9.684, 7.864, 16.964], [10.227, 10.316, 12.972], [0.796, 5.986, 16.644], [1.943, 9.656, 19.161], [8.72, 3.31, 13.36], [3.457, 3.362, 14.823], [1.461, 8.98, 13.007]]}, "run_times": ["melt and quench of 2 cells with the learned potential PET-MAD, 64 runs (161 atoms): 1,948 to 7,378 s each on 4 vCPUs (AMD EPYC, Intel Xeon).", "r²SCAN relaxation in VASP, 126 runs (161 atoms): 1,208 to 7,001 s each on 16 vCPUs (AMD EPYC, Intel Xeon).", "HSE06 single point in VASP, 4 runs (161 atoms): 1,937 to 2,268 s each on 16 vCPUs (AMD EPYC)."]}